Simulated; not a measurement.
{"formula": "V4WPt5", "space_group": "P4/mmm", "property": "plasma frequency and Fermi velocity", "method": {"name": "r²SCAN", "program": "The DFT code and BoltzTraP2 26.3.1", "known_error": "In our tests on 28 metals, its plasma frequencies missed the measured ones by 13% in the median and were mostly too high, most of all in the magnets Fe and FeSn, at 1.7 and 2.6 times the measured."}, "notes": ["BoltzTraP2 interpolated the bands from 8575 irreducible k-points. The sums over the Fermi surface are at 300 K, without spin–orbit coupling. The plasma frequency is Drude's, unscreened. All electrons are taken to have one mean free path λ, which isn't calculated. Correlations that make electrons heavier are left out.", "These are the figures of the magnetic order that is given, and can change much with that order."], "caution": "The crystal's structure or ground state is in some doubt; see the notes after the results.", "structure": {"cell": {"a": 2.713, "c": 19.697}, "sites": [["V", "2g", 0, 0, 0.2049], ["V", "2g", 0, 0, 0.4017], ["W", "1a", 0, 0, 0], ["Pt", "1d", 0.5, 0.5, 0.5], ["Pt", "2h", 0.5, 0.5, 0.103], ["Pt", "2h", 0.5, 0.5, 0.3047]], "relaxed_in": "r²SCAN", "starting_structure": "a calculated one from the Alexandria database"}, "values": {"plasma_frequency_eV": 3.88, "rms_fermi_velocity_1e5_m_per_s": 3.29, "resistivity_times_mean_free_path_1e-16_ohm_m2": 13.0, "lowest_plasma_frequency_eV": 2.87, "highest_plasma_frequency_eV": 4.29, "resistivity_times_mean_free_path_along_best_axis_1e-16_ohm_m2": 10.7, "resistivity_times_mean_free_path_along_worst_axis_1e-16_ohm_m2": 22.5}, "ground_state": {"method": "r²SCAN", "program": "dft", "energy_above_hull_meV_per_atom": 47, "magnetic_order": "antiferromagnetic"}, "notes_on_the_results": {"notes": ["The plasma frequency is 4.29 eV in the ab plane and 2.87 along c, with a root mean square of 3.88. On their own k-mesh, these sums have 0.77 states per eV and atom at the Fermi level.", "The resistivity times λ is 10.7 × 10⁻¹⁶ Ω m² in the ab plane and 22.5 along c, with a harmonic mean of 13.0.", "The remaining notes are on the crystal's structure and ground state.", "Only some starts reach its moments, and DFT often gives such a metal moments that the real one lacks, so this one's may not be real."]}, "run_times": {"this_property": ["r²SCAN single point with band energies, 48 runs (20 atoms, 324 k-points, spin-polarised): from 40 s (bands at 44 k-points) to 2.1 min (bands at 320 k-points) on 16 vCPUs (AMD EPYC), summing to 73 min.", "BoltzTraP2, band interpolation and Boltzmann transport, 5 runs (20 atoms, 30 bands): from 6 s (44 irreducible k-points) to 28 s (1,273 irreducible k-points) on 4 vCPUs (AMD EPYC), summing to 68 s.", "BoltzTraP2, band interpolation and Boltzmann transport, 2 runs (20 atoms, 30 bands): 65 s (3,250 irreducible k-points) and 7.0 min (8,575 irreducible k-points) on 32 vCPUs.", "Together these used 24 vCPU-hours."]}}